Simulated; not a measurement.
{"formula": "CsRhUS3", "space_group": "Cmcm", "property": "altermagnetism and spin splitting", "method": {"name": "r²SCAN+rVV10", "program": "dft", "known_error": "Its classing of a given order agreed with a second analysis for all 137 antiferromagnets in our tests, so it is as sure as the calculated order and structure."}, "notes": ["The values leave out spin–orbit coupling.", "The remaining notes are on the crystal's structure and ground state.", "A partly filled 5f shell has several states in r²SCAN, and a calculation can end in one that is up to 0.1 eV per atom above the lowest, with another gap and another ranking of the magnetic orders.", "The moments on uranium are the spins alone, without the orbital moment, which opposes the spin and is usually as large or larger. The real moments on uranium, and their order, may be quite different, or they may vanish.", "r²SCAN puts the filled 5f levels of uranium too high and the empty ones too low, which can close a gap.", "r²SCAN+rVV10 can give a metal moments that are too large, or that the real one lacks, and can choose the wrong order."], "caution": "Some of these results are doubtful; see the notes after them.", "structure": {"cell": {"a": 3.744, "b": 15.551, "c": 10.218}, "sites": [["Cs", "4c", 0, 0.2604, 0.25], ["Rh", "4c", 0, 0.5359, 0.25], ["U", "4a", 0, 0, 0], ["S", "4c", 0, 0.9487, 0.25], ["S", "8f", 0, 0.3805, 0.5511]], "relaxed_in": "r²SCAN+rVV10", "starting_structure": "a calculated one from the Open Quantum Materials Database"}, "values": {"is_altermagnet": false, "largest_spin_moment_within_a_sphere_μB": 1.42, "best_other_order_less_best_altermagnet_meV_per_magnetic_atom": -0.3}, "ground_state": {"method": "r²SCAN+rVV10", "program": "dft", "energy_above_hull_meV_per_atom": 14, "magnetic_order": "antiferromagnetic"}, "notes_on_the_results": {"notes": ["In the calculated order, spins are parallel out to 3.74 Å, and opposed in all of the U–U pairs at 5.11 Å and in all at 6.33 Å. The real crystal's pattern can be another.", "It isn't an altermagnet, since a translation takes one spin's atoms to the other's, which makes the two spins' bands the same at every k-point. Of the orders that were searched, the best altermagnet lies within 4 meV per U of it, which is too close to rank. That compares the best order of each sort on the structure and k-points of the search's rougher runs, and so leaves out what each gains by relaxing. The two oppose about the same shares of the near pairs of spins, so a list of orders by those shares may show them as one."]}}